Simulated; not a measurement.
{"material": "perovskite SrHfO₃ with 1 Ta for Hf and 1 N for O in 8 formula units, in the lowest arrangement found, stress-free", "wanted": "its permittivity, soft modes and gap, as a capacitor's dielectric", "series": ["perovskite SrMO₃ with 1 Ta for M and 1 N for O in 8 formula units, in the lowest arrangement found, stress-free: M changes", "perovskite SrHfO₃ with 1 M for Hf and 1 N for O in 8 formula units, in the lowest arrangement found, stress-free: M changes", "perovskite AHfO₃ with 1 Ta for Hf and 1 N for O in 8 formula units, in the lowest arrangement found, stress-free: A changes"], "method": "Plane-wave PAW DFT in VASP 6.6.1 (a patched build, r10), at 0 K and without spin, in a neutral periodic cell, Sr₈Hf₇TaO₂₃N. It has a cutoff of 600 eV, mostly the GW potentials, a correction for Pulay stress, and 8 k-points, moved a quarter of a step off Γ. The learned potential PET-MAD relaxed all 3 distinct arrangements of the added and missing atoms. It then searched for distortions from 40 shaken starts, and PBEsol relaxed its lowest 3 minima and went on from the lowest. Each functional relaxed the atoms and the lattice itself, and went on downhill wherever a vibration at Γ was unstable, alone or with a strain, whose stiffness was taken from the learned potential. So only distortions with this cell's period were tried. Force constants are by central differences: along all 117 directions in PBEsol, and along the soft and polar ones (20 in r²SCAN+rVV10 and 18 in the LDA) in the others, with PBEsol's between the rest. Optical permittivities and Born charges are by perturbation theory, which VASP doesn't have for meta-GGAs. So each permittivity that is labelled r²SCAN+rVV10 has that functional's structure and forces, but PBEsol's optical part and Born charges on that structure. For fields of 1 MV/cm, the atoms are relaxed at fixed strain under the field's forces on their zero-field Born charges, with the symmetry that the field leaves. Gaps are on a finer mesh through Γ. A hybrid's is for the r²SCAN+rVV10 structure, as PBEsol's gap there plus the hybrid's change from it on a coarse mesh. The dielectric-dependent hybrid is PBE0 with its share of exact exchange set to 1 over PBEsol's mean optical permittivity there.", "definitions": "Permittivities are relative and at fixed strain, for one domain with classical ions at 0 K, and have no part from moving walls, hopping defects or carriers. a, b and c are the conventional axes of the ideal perovskite structure, as this cell deforms them. Where it shears them, values along a, b and c are along the three perpendicular directions that lie nearest to them. A mean is a third of the trace. A numerical range is for every force constant being 0.1 eV/Å² stiffer or softer, and a permittivity is given as over a value where a direction that carries a dipole is too flat to resolve. The permittivity between two fields is the change in electric displacement over the change in field, each applied to the relaxed cell. An axis's soft mode is the lowest transverse vibration that gives at least a tenth of the ions' permittivity along it, or else the one that gives most. Where several give about a tenth, a slight change in the forces can change which that is. A negative frequency is an imaginary one. A polar distortion is one that allows a polarisation which the ions on their ideal sites wouldn't, and may be only a dopant's off-centring. Shifts are from the nearest ideal sites, less the anions' mean shift. Their polarisation has no part from the electrons, and includes that of the atoms that move around a dopant or vacancy, which isn't ferroelectricity. Space groups hold within 0.012 Å, and coordinations are Hoppe's effective ones. A cell's framework is the bonds of the cations on Hf's sites, up to 1.3 times each one's mean length. The cell counts as its phase while it keeps most of the ideal framework's bonds, gains few others, and keeps roughly its shape, so it may be tilted, distorted, or rebuilt around a dopant.", "known_errors": ["Against measurements, where the first method is judged by marks that were set beforehand. In these checks alone, a cell with any polar distortion counts as having a 1/ε of 0, since none of the measured crystals is ferroelectric.", "1/ε of zirconates, hafnates, scandates and like perovskites at room temperature, in r²SCAN+rVV10, PBEsol and the LDA: 22 values are off by a mean 10%, 13% and 11%, or with signs −2.5%, −8% and −2.3% (mark 20%). That passes.", "1/ε between undoped oxides or their axes, in r²SCAN+rVV10, PBEsol and the LDA: 20 changes are off by 23%, 24% and 26% of their mean size (mark 50%); the sign is right in 20, 20 and 20 of 20 (mark 80%). That passes. Scored again afterwards, with each polar cell's own permittivity: 20 changes are off by 24%, 26% and 26% of their mean size; the sign is right in 20, 19 and 20 of 20.", "1/ε with doping or alloying, in rutile, perovskites and MgO, where Al in rutile has only a sign, in r²SCAN+rVV10, PBEsol and the LDA: 7 changes are off by 132%, 122% and 136% of their mean size (mark 50%); the sign is right in 8, 5 and 7 of 10 (mark 80%). That misses. Scored again afterwards, with each polar cell's own permittivity: 7 changes are off by 62%, 72% and 63% of their mean size; the sign is right in 8, 6 and 7 of 10.", "The permittivity in a field has no check against measurements for such oxides.", "Undoped oxides' soft modes at room temperature, in r²SCAN+rVV10, PBEsol and the LDA: 11 values are off by a mean 17%, 27% and 15%, or with signs −14%, −27% and −9% (mark 15%). That misses.", "Undoped oxides' lattice constants at room temperature, in r²SCAN+rVV10, PBEsol and the LDA: 12 values are off by a mean 0.2%, 0.3% and 1.2%, or with signs −0.2%, −0.3% and −1.2% (mark 0.5%). That passes.", "Undoped oxides' optical permittivity, which for the first method is PBEsol's on its structure, in r²SCAN+rVV10, PBEsol and the LDA: 7 values are off by a mean 15%, 16% and 15%, or with signs 15%, 16% and 15% (mark 10%). That misses.", "Undoped oxides' gaps, mostly optical ones, in HSE06, the dielectric-dependent hybrid, r²SCAN+rVV10, PBEsol and the LDA: 18 values are off by a mean 8%, 6%, 29%, 42% and 40%, or with signs −2.6%, 3.0%, −29%, −42% and −40% (mark 10%); 11 changes are off by 38%, 20%, 38%, 48% and 43% of their mean size (mark 50%); the sign is right in 10, 11, 10, 9 and 10 of 11 (mark 80%). That passes.", "A ferroelectric cell's permittivity is that of one frozen domain. So a dopant or strain that makes it more polar can lower it here, and yet raise it at room temperature, by bringing the Curie point nearer. No such permittivity has a check against measurements.", "A finer k-mesh moved a soft mode's force constant by up to 0.1 eV/Å² in rutile, anatase and SrTiO₃, which is about 3% of a permittivity of 100, and 30% of one of 1,000. Equivalent axes can differ by as much. Four cases were repeated whole on finer meshes, which moved their gaps by under 1%.", "In the first 63 repeats in Quantum ESPRESSO, with other potentials, PBEsol's 1/ε differed by a median 3%. Soft crystals differed more: KTaO₃'s permittivity was about 330 here and 2,500 there, and BaO's 109 and 75.", "A doped cell is one arrangement, and not an average over them. So the arrangement, and the cell's shape, can decide the sign of a change, and of a trend with the share.", "The learned potential slightly favours polar forms. Of the first 135 cells that were searched again from another seed, two ended lower, by 1 and 4 meV per formula unit. "], "doubts": ["Some of these results are doubtful; see the notes after them."], "static_permittivity_along_a_b_c": {"r²SCAN+rVV10": [30.4, 30.8, 31.1], "PBEsol": [32.9, 33.1, 34.8], "LDA": [30.1, 30.8, 32.3]}, "mean_static_permittivity": {"r²SCAN+rVV10": 30.8, "PBEsol": 33.6, "LDA": 31.0}, "principal_static_permittivities": {"r²SCAN+rVV10": [27.3, 30.5, 34.5], "PBEsol": [29.9, 33.7, 37.2], "LDA": [28.0, 31.1, 34.0]}, "optical_permittivity_along_a_b_c": {"PBEsol on the r²SCAN+rVV10 structure": [4.59, 4.77, 4.56], "PBEsol": [4.59, 4.77, 4.57], "LDA": [4.62, 4.81, 4.59]}, "along c (the most polarisable axis in PBEsol)": {"static_permittivity's_numerical_range": {"r²SCAN+rVV10": [30.4, 31.9], "PBEsol": [33.8, 35.9], "LDA": [31.4, 33.2]}, "permittivity_between_fields_of_±1_MV_per_cm": {"r²SCAN+rVV10": 31.0, "PBEsol": 34.7, "LDA": 32.2}, "polarisation_gained_in_each_field_uC_per_cm2": {"r²SCAN+rVV10": [2.66, 2.66], "PBEsol": [2.98, 2.99], "LDA": [2.76, 2.77]}, "energy_stored_in_each_field_J_per_cm3": {"r²SCAN+rVV10": [1.32, 1.34], "PBEsol": [1.49, 1.49], "LDA": [1.38, 1.38]}}, "soft_mode_along_a_b_c_per_cm": {"r²SCAN+rVV10": [200, 200, 196], "PBEsol": [190, 190, 125], "LDA": [192, 192, 132]}, "its_share_of_the_ions'_permittivity": {"r²SCAN+rVV10": [0.11, 0.2, 0.37], "PBEsol": [0.11, 0.22, 0.17], "LDA": [0.11, 0.19, 0.15]}, "the_cell's_lowest_and_highest_optical_vibration_per_cm": {"PBEsol": [67, 896]}, "gap_eV": {"r²SCAN+rVV10": 3.59, "PBEsol": 3.06, "LDA": 2.97, "HSE06": 4.61, "dielectric-dependent hybrid": 5.07}, "dielectric-dependent_hybrid's_share_of_exact_exchange": 0.216, "space_group": {"r²SCAN+rVV10": "P1, with a polar distortion", "PBEsol": "P1, with a polar distortion", "LDA": "P1, with a polar distortion"}, "a_b_c_A": {"r²SCAN+rVV10": [4.061, 4.092, 4.056], "PBEsol": [4.058, 4.087, 4.051], "LDA": [4.025, 4.053, 4.016]}, "angles_deg": {"r²SCAN+rVV10": [90.0, 90.0, 90.1], "PBEsol": [90.0, 90.0, 90.3], "LDA": [90.0, 90.0, 90.3]}, "volume_per_formula_unit_A3": {"r²SCAN+rVV10": 67.41, "PBEsol": 67.2, "LDA": 65.51}, "mean_polar_shift_of_Hf_along_a_b_c_A": {"r²SCAN+rVV10": [0.002, 0.007, 0.003], "PBEsol": [0.003, 0.006, 0.003], "LDA": [0.003, 0.005, 0.003]}, "polarisation_of_the_ions'_shifts_by_formal_charges_uC_per_cm2": {"r²SCAN+rVV10": 3.0, "PBEsol": 2.8, "LDA": 2.6}, "mean_angle_at_the_anions_that_join_octahedra_deg": {"r²SCAN+rVV10": 158.5, "PBEsol": 157.4, "LDA": 156.4}, "what_explains_them_in_r²SCAN+rVV10": {"by_element": {"Sr": {"mean_bond_A": 2.702, "shortest_bond_A": 2.492, "coordination": 8.5, "largest_shift_A": 0.17, "mean_PBEsol_born_charge_along_a_b_c_e": [2.54, 2.52, 2.48]}, "Hf": {"mean_bond_A": 2.078, "shortest_bond_A": 2.06, "coordination": 6.0, "largest_shift_A": 0.02, "mean_PBEsol_born_charge_along_a_b_c_e": [5.78, 5.89, 5.81]}, "Ta": {"mean_bond_A": 2.01, "shortest_bond_A": 1.891, "coordination": 5.7, "largest_shift_A": 0.12, "mean_PBEsol_born_charge_along_a_b_c_e": [6.36, 7.06, 6.34]}, "O": {"largest_shift_A": 0.45, "mean_PBEsol_born_charge_along_a_b_c_e": [-2.83, -2.73, -2.82]}, "N": {"largest_shift_A": 0.29, "mean_PBEsol_born_charge_along_a_b_c_e": [-2.01, -5.74, -2.0]}}, "framework's_bonds": {"ideal": 48, "lost": 0, "new": 0}, "valence_edge": {"over_the_mean_potential_at_the_oxygen_cores_eV": 122.29, "elements'_shares": {"O": 0.47, "N": 0.38, "Ta": 0.09, "Hf": 0.05}}, "conduction_edge": {"over_the_mean_potential_at_the_oxygen_cores_eV": 125.88, "elements'_shares": {"Ta": 0.44, "Hf": 0.42, "O": 0.07, "Sr": 0.06}}}, "changes": {"from": "perovskite SrHfO₃, stress-free", "1000 over the mean static permittivity": {"r²SCAN+rVV10": -3.9, "PBEsol": -3.5, "LDA": -3.8, "methods_agree_on_the_sign": "yes"}, "the permittivity between fields of ±1 MV/cm along the most polarisable axis": {"r²SCAN+rVV10": 2.9, "PBEsol": 3.3, "LDA": 3.0, "methods_agree_on_the_sign": "yes"}, "the gap, in eV": {"r²SCAN+rVV10": -1.19, "PBEsol": -1.12, "LDA": -1.17, "HSE06": -1.25, "dielectric-dependent hybrid": -1.32, "methods_agree_on_the_sign": "yes"}}, "r²SCAN+rVV10_structure": {"cell_A": [[8.123, -0.009, -0.002], [-0.008, 8.185, 0.001], [-0.002, 0.001, 8.112]], "fractional_positions": {"Sr": "0.0129 0.9929 0.9997; 0.9884 0.0099 0.5033; 0.0112 0.4855 0.9963; 0.9968 0.5130 0.5028; 0.5086 0.9871 0.0010; 0.4882 0.0160 0.5008; 0.5139 0.4910 0.9996; 0.4825 0.5093 0.5035", "Hf": "0.2499 0.2508 0.2494; 0.2500 0.2513 0.7503; 0.2500 0.7494 0.2491; 0.7506 0.2506 0.2508; 0.7495 0.2500 0.7502; 0.7505 0.7497 0.2507; 0.7498 0.7486 0.7497", "Ta": "0.2519 0.7632 0.7514", "O": "0.2838 0.2887 0.0004; 0.0002 0.2185 0.2086; 0.2822 0.9993 0.2194; 0.2150 0.2185 0.4988; 0.9990 0.2260 0.7926; 0.2118 0.7227 0.9948; 0.0010 0.7831 0.2862; 0.2172 0.5009 0.2795; 0.2889 0.7680 0.5039; 0.0040 0.7683 0.7145; 0.2235 0.5034 0.7187; 0.7041 0.2221 0.0003; 0.5002 0.2816 0.2912; 0.7190 0.9999 0.2865; 0.7977 0.2765 0.5005; 0.5005 0.2775 0.7078; 0.7243 0.9984 0.7134; 0.7767 0.7913 0.9992; 0.4995 0.7189 0.2137; 0.7819 0.5003 0.2126; 0.7220 0.7073 0.5006; 0.4948 0.7188 0.7837; 0.7743 0.4997 0.7881", "N": "0.2733 0.9919 0.7763"}}, "notes_on_the_results": {"doubts": ["In r²SCAN+rVV10, PBEsol and the LDA the cell is polar, so its permittivity may be a frozen ferroelectric's, and far from that at room temperature."]}, "run_times": ["a search with the learned potential PET-MAD (40 atoms): 215 s on 16 vCPUs (AMD EPYC).", "PBEsol relaxation in VASP, 4 runs (40 atoms): 410 to 596 s each on 32 vCPUs (AMD EPYC).", "PBEsol forces on displaced atoms in VASP, 13 runs (40 atoms): 1,321 to 2,847 s each on 32 vCPUs (AMD EPYC, Intel Xeon).", "r²SCAN+rVV10 relaxation in VASP (40 atoms): 758 s on 32 vCPUs (Intel Xeon).", "PBEsol permittivity and Born charges by perturbation theory in VASP, 2 runs (40 atoms): 1,440 to 1,565 s each on 32 vCPUs (AMD EPYC).", "r²SCAN+rVV10 forces on displaced atoms in VASP, 9 runs (40 atoms): 849 to 1,906 s each on 32 vCPUs (AMD EPYC, Intel Xeon).", "r²SCAN+rVV10 relaxation under constant forces in VASP, 2 runs (40 atoms): 868 to 1,338 s each on 32 vCPUs (AMD EPYC, Intel Xeon).", "r²SCAN+rVV10 levels on a fine mesh in VASP (40 atoms): 725 s on 32 vCPUs (Intel Xeon).", "PBEsol relaxation under constant forces in VASP, 2 runs (40 atoms): 311 to 450 s each on 32 vCPUs (AMD EPYC).", "PBEsol levels on a fine mesh in VASP, 2 runs (40 atoms): 565 to 581 s each on 32 vCPUs (Intel Xeon).", "LDA relaxation in VASP (40 atoms): 530 s on 32 vCPUs (AMD EPYC).", "LDA forces on displaced atoms in VASP, 3 runs (40 atoms): 531 to 1,625 s each on 32 vCPUs (AMD EPYC, Intel Xeon).", "LDA permittivity and Born charges by perturbation theory in VASP (40 atoms): 1,445 s on 32 vCPUs (Intel Xeon).", "LDA relaxation under constant forces in VASP, 2 runs (40 atoms): 397 to 468 s each on 32 vCPUs (AMD EPYC).", "LDA levels on a fine mesh in VASP (40 atoms): 701 s on 32 vCPUs (AMD EPYC).", "HSE06 single point in VASP (40 atoms): 2,244 s on 32 vCPUs (AMD EPYC).", "dielectric-dependent hybrid single point in VASP (40 atoms): 872 s on 32 vCPUs (AMD EPYC)."]}